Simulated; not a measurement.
{"formula": "KI", "space_group": "Fm-3m", "property": "sound speeds, the Debye temperature, and rough estimates of the thermal conductivity", "method": {"name": "Christoffel's equation for sound, starting from the crystal as relaxed in revPBE", "program": "dft", "run_in": "revPBE", "by_quantity": ["Debye temperature, longitudinal speed of sound, transverse speed of sound: revPBE, from the elastic constants"], "in_general": "The elastic constants, from strained cells in the ground state's own method, give the speeds and the Debye temperature. Cahill's model gives the conductivity of a glass, and Slack's formula a rough one for the crystal, with no scattering calculated and the anharmonicity guessed from Poisson's ratio. In our test on 51 measured crystals, with r²SCAN's elastic constants, Slack's was typically off by a factor of 2.6, either way. The ground state's own program gives the stresses. Our own scripts fit the elastic constants to them, and apply the published formulas."}, "values": {"longitudinal_sound_speed_of_a_polycrystal_in_km/s": 2.32, "shear_sound_speed_of_a_polycrystal_in_km/s": 1.33, "Debye_mean_of_the_sound_speeds_in_km/s": 1.46, "highest_sound_speed_in_any_direction_in_km/s": 2.51, "lowest_sound_speed_in_any_direction_in_km/s": 1.18, "acoustic_impedance_of_a_polycrystal_in_MRayl": 6.3, "Debye_temperature_from_the_elastic_constants_in_K": 118, "least_lattice_thermal_conductivity_at_300_K_by_Cahill's_model_in_W/(m_K)": 0.2, "lattice_thermal_conductivity_at_300_K_by_Slack's_formula_in_W/(m_K)": 1.4}, "structure": {"cell": {"a": 7.393}, "sites": [["K", "4a", 0, 0, 0], ["I", "4b", 0.5, 0.5, 0.5]], "relaxed_in": "revPBE", "starting_structure": "a measured one from the Crystallography Open Database"}, "notes_on_the_results": {"notes": ["Sound, from the elastic constants by the DFT code's revPBE: in a polycrystal 2.32 km/s lengthwise and 1.33 in shear, from a bulk modulus of 8.2 GPa, a shear modulus of 4.8 GPa and a density of 2.73 g/cm³. Its acoustic impedance is 6.3 MRayl.", "The three waves' speeds in km/s are 2.51, 1.18 and 1.18 along a. Over all directions they range from 1.18 to 2.51.", "Debye temperature: 118 K, from a mean speed of 1.46 km/s, which is over the single crystal's directions and weights the slowest waves most.", "Cahill's model gives 0.20 W/(m K) at 300 K for the conductivity that its lattice would have as a glass, which is roughly the least that it could have.", "Slack's formula gives 1.4 W/(m K) at 300 K, for 2 atoms in the primitive cell and a Grüneisen parameter of 1.53, which is only guessed from Poisson's ratio, 0.26. No scattering of phonons was calculated."]}, "run_times": {"this_calculation": ["revPBE relaxation in a fixed cell for the elastic constants, 2 runs (2 atoms, 6×6×6 k-mesh, 1 step): 2 s each on 4 vCPUs (Intel Xeon)."]}}